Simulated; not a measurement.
{"formula": "Ba2MnInSe5", "space_group": "Cmc2_1", "property": "lattice thermal conductivity", "of": {"temperature_K": 300}, "method": {"name": "the phonons' Boltzmann equation by relaxation times, with three-phonon and isotope scattering but none by electrons or spins, and wave-like tunnelling between branches, on forces from r²SCAN+rVV10", "program": "The DFT code and phono3py 4.13, with our own scripts for the force constants", "known_error": "In our tests near 300 K, some in PBEsol, crystals that were too anharmonic for this method or had imaginary modes came out at 0.3 to 4 times the measured value."}, "notes": ["The crystal is taken as perfectly ordered, and any mixing of its elements on one kind of site, as in a solid solution, would usually lower the conductivity, and greatly if their masses differ widely.", "The forces are those of the ferromagnetic state that was calculated, at 0 K. Heat that the spins carry is left out, and so is their scattering of phonons. That scattering would lower the lattice's part, above all where the spins are disordered. In r²SCAN+rVV10 the crystal has no gap, or one of under 0.1 eV. Heat that electrons carry, which is most of a good metal's, is left out, and so is their scattering of phonons. In our test, InAs, InSb and black phosphorus, whose calculated gaps are under 0.1 eV, came within 13% of their measured conductivities. Cu, TiC and θ-TaN came within 15% of the lattice's part in published calculations that have that scattering, but W was 4 times as high. Al was about 2 to 3.5 times as high as published even without it. TiN, HfN, TaC and NbC, which were checked for their high values, were 4 to 9 times as high as published lattice parts.", "An element's sites are numbered in the order in which the structure lists them.", "The supercells' electrons are smeared by 0.2 eV, which weakens any anomaly that comes from the Fermi surface.", "Wavevectors q are in the reciprocal axes of the conventional cell.", "The remaining notes are on the crystal's structure and ground state.", "Without a U, r²SCAN+rVV10 can turn an insulating sulfide or selenide with moments into a metal, as r²SCAN did GaV₄S₈ in our tests, though most such metals had no gap in HSE06 either.", "r²SCAN+rVV10 can give a metal moments that are too large, or that the real one lacks, and can choose the wrong order."], "caution": "Some of these results are doubtful; see the notes after them.", "values": {"conductivity_W_per_m_K": null}, "structure": {"cell": {"a": 4.217, "b": 18.743, "c": 12.894}, "sites": [["Ba", "4a", 0, 0.1183, 0], ["Ba", "4a", 0, 0.1271, 0.3726], ["Mn", "4a", 0, 0.4402, 0.2517], ["In", "4a", 0, 0.2121, 0.6631], ["Se", "4a", 0, 0.0487, 0.6545], ["Se", "4a", 0, 0.2921, 0.0253], ["Se", "4a", 0, 0.3131, 0.3111], ["Se", "4a", 0, 0.3515, 0.6851], ["Se", "4a", 0, 0.5, 0.4162]], "relaxed_in": "r²SCAN+rVV10", "starting_structure": "a calculated one from the Alexandria database"}, "ground_state": {"method": "r²SCAN+rVV10", "program": "dft", "energy_above_hull_meV_per_atom": 80, "magnetic_order": "ferromagnetic"}, "notes_on_the_results": {"notes": ["The conductivity isn't settled, since the fitted force constants give imaginary phonons, among them one of 11i cm⁻¹ at q = (5/12, 11/12, 0) (in the Brillouin zone of Cmc2_1), with 69% of its kinetic energy on Se (43% on Se1 and 13% on Se4), 19% on In and 11% on Ba, so the crystal may be unstable at 0 K in this method, though the error from the fit or the k-points can be as large in a soft mode.", "With the imaginary modes simply left out, phono3py gives 0.27 W/(m K) at 300 K, as a mean over directions, with principal values from 0.23 to 0.30. That is by relaxation times and tunnelling, and without four-phonon scattering. It may be far off, and counts as no value. In our test in DFT, five real crystals with modes of up to 110i cm⁻¹ came out at 0.3 to 1.9 times their measured conductivities.", "Its harmonic spectrum, by frozen waves, leaves it unsettled whether any mode is imaginary. The lowest came out at 12i cm⁻¹ at q = (1/2, 1/2, 0)."]}, "run_times": {"this_property": ["Drawing of randomly displaced supercells: 2 s on 4 vCPUs (Intel Xeon).", "r²SCAN+rVV10 single point, 82 runs (spin-polarised): from 33 s (54 atoms, 12 k-points) to 8.0 min (90 atoms, 12 k-points) on 16 vCPUs, summing to 4.2 h.", "phono3py, harmonic phonons, after a fit of force constants to given forces (18 atoms, 390 q-points): 95 s on 16 vCPUs (AMD EPYC).", "phono3py, phonon Boltzmann transport by relaxation times with three-phonon scattering, after a fit of force constants to given forces (18 atoms, 390 q-points): 4.5 min on 16 vCPUs (AMD EPYC).", "Together these used 68 vCPU-hours."]}}